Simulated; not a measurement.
{"formula": "Cs2AcU3O12", "space_group": "R-3m", "property": "Bader charges", "method": {"name": "r²SCAN, with Bader's analysis of the density", "program": "our DFT code", "known_error": "In our tests on over 100 crystals, our DFT code's and VASP's mean charges of an element differed by 0.01 e in the median, and by about 0.3 e at most, in perchlorates, where our DFT code's match a calculation with all the electrons."}, "notes": ["Sites are numbered by element in the order of the structure's list, and are given only where an element's atoms differ by 0.05 e or more.", "A Bader charge is not an oxidation state: in a salt it's usually smaller, and in an alloy it also counts how the atoms share the space.", "Our own script averages the atoms' charges, and gives any maximum of the density on a bond between two like atoms of a non-metal or metalloid to those atoms.", "Electrons between the atoms, as in an electride, count as an atom's unless the density has a maximum there.", "The values leave out spin–orbit coupling.", "The remaining notes are on the crystal's structure and ground state.", "Without a U, r²SCAN can turn an insulating oxide or halide with moments into a metal.", "r²SCAN can give a metal moments that are too large, or that the real one lacks, and can choose the wrong order."], "caution": "The crystal's structure or ground state is in some doubt; see the notes after the results.", "structure": {"cell": {"a": 8.254, "c": 17.822}, "sites": [["Cs", "6c", 0, 0, 0.387], ["Ac", "3a", 0, 0, 0], ["U", "9d", 0.5, 0, 0.5], ["O", "18h", 0.1217, 0.8783, 0.1599], ["O", "18h", 0.1654, 0.8346, 0.9414]], "relaxed_in": "r²SCAN", "starting_structure": "a calculated one from the Alexandria database"}, "values": {"mean_charges_e": {"Cs": 0.92, "Ac": 2.38, "U": 3.01, "O": -1.1}, "charges_of_unlike_sites_e": {"O1": -1.13, "O2": -1.07}, "mean_basin_volumes_Å3": {"Cs": 39.2, "Ac": 22.0, "U": 14.2, "O": 17.0}}, "ground_state": {"method": "r²SCAN", "program": "our DFT code", "energy_above_hull_meV_per_atom": 66, "magnetic_order": "ferromagnetic", "kind_of_order_is_decided_in_this_method": false}, "notes_on_the_results": {"notes": ["The remaining notes are on the crystal's structure and ground state.", "The magnetic order is undecided, since the lowest states are too close to rank with confidence.", "The ground state's Fermi level lies about 0.1 eV below a gap of about 2.1 eV, with 1 hole between them for every 18 atoms.", "The moments vanish in a run with spin–orbit coupling, so the magnetic order that is given may exist only without it."]}, "run_times": {"this_property": ["Our DFT code, r²SCAN single point with Bader charges (18 atoms, 7×7×7 k-mesh, spin-polarised): 89 s on 16 vCPUs (Intel Xeon)."]}}